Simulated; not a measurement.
{"reaction": "Zn(iBu)2 → ZnH(iBu) + Me2C=CH2", "what": "β-Hydride elimination from iBu in diisobutylzinc, in the gas", "ligands": {"iBu": "isobutyl"}, "about": "Each species is calculated as one uncharged molecule in vacuum, in its lowest form found, whatever its form in a real solid, liquid or vapour. Molecules are chosen to fill series, and some have never been made.", "series": ["β-Hydride elimination from iBu in M(iBu)2, in the gas", "β-Hydride elimination from X in ZnX2, in the gas", "β-Hydride elimination from iBu in Zn(iBu)Z, in the gas"], "method": {"program": "The DFT code, in Gaussian basis sets, with all electrons and scalar relativity (X2C).", "structures": "Shapes, conformers and spins were searched with the learned potential OrbMol-v2. The lowest few of each spin were then relaxed in PBE0-D3(BJ), which also gave the harmonic vibrations. That used x2c-TZVPPall on C and H, and the energies' basis on other atoms.", "energies": "Single points on those structures, each with a search for lower electronic states, in x2c-TZVPPall (quadruple zeta from K on) with added diffuse functions, and with no counterpoise correction. Open shells are unrestricted, and so is a singlet where that lowers it. Each species has the spin that is lowest in ωB97M-V, which is the main method. ωB97M(2) is a double hybrid.", "CCSD(T)": "On restricted Hartree–Fock orbitals, in x2c-TZVPPall, plus MP2's change on going to x2c-QZVPPall with added diffuse functions. Hf to Hg instead have cc-pwCVTZ-PP and cc-pwCVQZ-PP, with core potentials. The valence is correlated, with any shells just under it, and the rest is frozen. It isn't extrapolated to a complete basis.", "thermal_terms": "An ideal gas at 1 bar, of rigid rotors with PBE0-D3(BJ)'s unscaled harmonic vibrations. The entropy of modes under about 100 cm⁻¹ is damped by Grimme's formula. Only one conformer counts, so entropies and free energies of floppy molecules are rough. All the methods share these terms, and the spin–orbit shift.", "charges_and_bond_orders": "Intrinsic charges and spin populations come from the DFT code's own form of intrinsic atomic orbitals, and bond orders are Wiberg–Mayer indices in similar orbitals.", "spin_orbit_coupling": "Only degenerate radicals' first-order lowering is counted, from their PBE0 orbitals, or for a free atom from the DFT code's built-in PBE atom."}, "check_against_measurements": "This kind of step is unchecked, as the check had no such case. On 16 measured enthalpies of reductive elimination (of H2, CH4, SiH4 or a halogen, mostly from groups 13 and 14), ωB97M-V is off by a mean of 11 kJ/mol (3.7%), and passes the marks that were set beforehand.", "check_of_the_search": "Of 139 random reactions that were searched again, with 2.5 times the effort and other random starts, 0 of 263 species and 2 of 32 saddles came out over 4 kJ/mol lower. The largest fall in a barrier was 41 kJ/mol (13%). The reaction enthalpies moved by a mean of 0.1 kJ/mol (0.04%). That leaves out 1 whose repeat hadn't ended.", "products_less_reactants": {"enthalpy_at_298_K_kJ_per_mol": {"ωB97M-V": 89.0, "PBE0-D3(BJ)": 98.8, "r²SCAN-D4": 91.3, "ωB97M(2)": 94.6, "CCSD(T)": 99.2}, "agreement": "The 5 values agree on its sign. They span 10 kJ/mol, or 11% of ωB97M-V's.", "its_parts_kJ_per_mol": {"ωB97M-V electronic energy": 105.7, "spin–orbit shift": 0.0, "PBE0-D3(BJ) zero-point energy": -17.7, "heating to 298 K": 1.0}, "PBE0-D3(BJ)_entropy_at_298_K_J_per_mol_K": 176, "ωB97M-V_Gibbs_energy_at_1_bar_kJ_per_mol": {"298 K": 37, "500 K": -2, "700 K": -40}, "D3(BJ)_dispersion's_part_of_PBE0's_value_kJ_per_mol": 14.2}, "barrier": {"path": "One step, in the reactant's spin, in which a hydrogen moves from the ligand's β carbon to the centre, through a four-membered ring. No other mechanism was searched, and one may be faster.", "no_result": "In 32 tries the learned potential OrbMol-v2 found no saddle point that joins these reactants and products. That doesn't show that there is none."}, "species": [{"species": "Zn(iBu)2", "name": "diisobutylzinc", "formula": "C8H18Zn", "spin": "singlet", "starts_relaxed": {"by the learned potential": 32, "by DFT, until clearly higher": 3}, "in_PBE0-D3(BJ)": {"bonds_to_the_centre": [{"ligand": "iBu", "count": 2, "distances_Å": {"Zn–C": 1.947}, "bond_order": 0.54, "relaxed_force_constant_N_per_m": 211, "ligand's_intrinsic_charge_e": -0.57}], "angles_degrees": {"C–Zn–C": [180]}, "centre's_charge_e": {"intrinsic": 1.14, "Bader": 0.8}, "dipole_moment_D": 0.21, "highest_filled_level_eV": -6.5, "orbital_gap_eV": 6.26, "zero_point_energy_kJ_per_mol": 634.8, "entropy_at_298_K_J_per_mol_K": 465, "strongest_harmonic_infrared_bands_[cm⁻¹,km/mol]": [[2988, 39], [3022, 184], [3065, 40], [3092, 225], [3115, 111]], "atoms_Å": "Zn 0.000 0.000 0.000; C -1.123 -2.654 1.670; C -1.422 -1.268 2.222; C -0.344 -0.842 3.208; C -1.587 -0.244 1.100; H -1.067 -3.401 2.465; H -0.161 -2.663 1.145; H -1.889 -2.973 0.960; H -2.367 -1.335 2.779; H 0.635 -0.801 2.718; H -0.549 0.150 3.617; H -0.262 -1.541 4.044; H -2.414 -0.540 0.444; H -1.870 0.728 1.520; C 1.707 -2.127 -1.907; C 2.459 -0.986 -1.240; C 3.010 -1.425 0.109; C 1.581 0.258 -1.106; H 0.860 -2.447 -1.289; H 2.348 -2.999 -2.059; H 1.310 -1.826 -2.879; H 3.318 -0.742 -1.880; H 3.688 -2.275 0.010; H 3.553 -0.614 0.600; H 2.198 -1.731 0.778; H 1.260 0.597 -2.098; H 2.165 1.083 -0.681"}}, {"species": "ZnH(iBu)", "name": "hydrido(isobutyl)zinc", "formula": "C4H10Zn", "spin": "singlet", "starts_relaxed": {"by the learned potential": 32, "by DFT, until clearly higher": 2}, "in_PBE0-D3(BJ)": {"bonds_to_the_centre": [{"ligand": "H", "count": 1, "distances_Å": {"Zn–H": 1.53}, "bond_order": 0.54, "relaxed_force_constant_N_per_m": 216, "ligand's_intrinsic_charge_e": -0.52}, {"ligand": "iBu", "count": 1, "distances_Å": {"Zn–C": 1.944}, "bond_order": 0.5, "relaxed_force_constant_N_per_m": 214, "ligand's_intrinsic_charge_e": -0.56}], "angles_degrees": {"C–Zn–H": [179]}, "centre's_charge_e": {"intrinsic": 1.08, "Bader": 0.76}, "dipole_moment_D": 0.91, "highest_filled_level_eV": -7.07, "orbital_gap_eV": 6.64, "zero_point_energy_kJ_per_mol": 333.8, "entropy_at_298_K_J_per_mol_K": 351, "strongest_harmonic_infrared_bands_[cm⁻¹,km/mol]": [[437, 63], [1922, 265], [3020, 57], [3092, 96], [3116, 58]], "atoms_Å": "Zn 0.000 0.000 0.000; H -1.075 -1.071 0.194; C -0.128 3.143 -1.132; C 0.925 2.782 -0.096; C 0.408 3.050 1.310; C 1.391 1.335 -0.253; H -1.035 2.544 -0.988; H 0.232 2.958 -2.147; H -0.417 4.194 -1.063; H 1.786 3.444 -0.259; H -0.486 2.449 1.515; H 0.134 4.099 1.444; H 1.156 2.797 2.064; H 2.197 1.121 0.458; H 1.823 1.187 -1.250"}}, {"species": "Me2C=CH2", "name": "isobutene", "formula": "C4H8", "smiles": "C=C(C)C", "spin": "singlet"}], "run_times": ["search over shapes, conformers and spins, with the learned potential OrbMol-v2, 3 runs (12 to 27 atoms): 18 to 129 s each on 4 vCPUs (AMD EPYC, Intel Xeon).", "PBE0-D3(BJ) relaxations and vibrations, in the DFT code (27 atoms): 272 s on 16 vCPUs (AMD EPYC).", "single points in four functionals, with PBE0's charges and bond orders, in the DFT code (27 atoms): 135 s on 16 vCPUs (AMD EPYC).", "PBE0-D3(BJ) relaxations and vibrations, in the DFT code, 2 runs (12 to 15 atoms): 16 to 252 s each on 4 vCPUs (AMD EPYC).", "single points in four functionals, with PBE0's charges and bond orders, in the DFT code, 2 runs (12 to 15 atoms): 53 to 158 s each on 4 vCPUs (AMD EPYC).", "CCSD(T) in a triple-zeta basis, and MP2 in a quadruple-zeta one, in the DFT code (27 atoms): 32 s on one H200.", "CCSD(T) in a triple-zeta basis, and MP2 in a quadruple-zeta one, in the DFT code (15 atoms): 104 s on 16 vCPUs (AMD EPYC).", "CCSD(T) in a triple-zeta basis, and MP2 in a quadruple-zeta one, in the DFT code (12 atoms): 16 s on 8 vCPUs (AMD EPYC).", "search for the saddle point, with the learned potential OrbMol-v2 (27 atoms): 1,204 s on 4 vCPUs (AMD EPYC)."]}